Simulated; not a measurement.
{"formula": "La2CoN3", "space_group": "Immm", "property": "relaxed structure and formation energy", "method": {"name": "r²SCAN", "program": "dft", "known_error": "On magnetic metals in our tests, it missed measured formation enthalpies by 0.08 eV per atom and volumes by 2% on average. Its competing phases and elements may have used any of our builds. Put on one zero, their energies agreed within 0.13 meV per atom in nine of ten, but about one magnetic run in fifty ended in another state."}, "notes": ["A learned potential took the relaxation's first steps, and DFT finished it. No distortion of lower symmetry was looked for, except any that an order of spins or orbitals brings, so the crystal may be unstable against one.", "The hull is built from a list of measured and predicted phases of these elements, in the same method. Most of those were relaxed by a learned potential and then loosely by DFT, which in a few left the potential's cell as it was.", "In our tests the cohesive energies of 22 transition metals missed by 0.4 eV per atom on average, and a compound carries its elements' errors in proportion.", "The states at the Fermi level are averaged over about 0.1 eV.", "A label such as N1 counts that element's sites, in the structure's order.", "Our list of phases has no other structure of this formula, so none was compared.", "r²SCAN can give a metal moments that are too large, or that the real one lacks, and can choose the wrong order."], "values": {"formation_energy_eV_per_atom": -1.064, "energy_above_hull_meV_per_atom": 0, "cohesive_energy_eV_per_atom": 5.56, "band_gap_eV": 0.0, "states_at_fermi_level_per_eV_per_atom": 0.25, "unenhanced_sommerfeld_coefficient_mJ_per_K2_per_mol_of_atoms": 0.58, "density_g_per_cm3": 7.1, "volume_Å3_per_atom": 14.77, "magnetic_order": "ferromagnetic", "kind_of_order_is_decided_in_this_method": true, "net_moment_μB_per_formula_unit": 2.13, "dimensions_of_bonding": 3, "is_polar": false, "nearest_neighbours_Å": {"Co–N": 1.91, "La–N": 2.51}, "neighbours": {"La": "7 N (1 at 2.51, 2 at 2.60 and 4 at 2.65 Å), 4 Co at 3.23 Å and 9 La (3 at 3.68, 4 at 3.74 and 2 at 3.82 Å)", "Co": "4 N (2 at 1.91 and 2 at 1.95 Å) and 8 La at 3.23 Å", "N1": "2 Co at 1.91 Å (180° apart) and 4 La at 2.60 Å", "N2": "1 Co at 1.95 Å and 5 La (1 at 2.51 and 4 at 2.65 Å)"}, "shortest_distances_of_other_pairs_Å": {"Co–Co": 3.68}, "lowest_mixture_of_other_formulas": [{"formula": "LaN2", "space_group": "C2/c", "share_of_atoms": 0.5, "formation_energy_eV_per_atom": -1.047, "structure_is_from": "OQMD"}, {"formula": "LaN", "space_group": "I4mm", "share_of_atoms": 0.333, "formation_energy_eV_per_atom": -1.531, "structure_is_from": "our own calculations"}, {"formula": "Co", "share_of_atoms": 0.167}], "energy_above_that_mixture_meV_per_atom": -30}, "structure": {"cell": {"a": 3.68, "b": 3.819, "c": 12.615}, "sites": [["La", "4i", 0, 0, 0.3543], ["Co", "2a", 0, 0, 0], ["N", "2d", 0.5, 0, 0.5], ["N", "4i", 0, 0, 0.155]], "relaxed_in": "r²SCAN", "before_relaxation": {"source": "a calculated one from the Open Quantum Materials Database", "space_group": "Immm", "cell": {"a": 3.662, "b": 3.781, "c": 12.594}, "sites": [["La", "4i", 0, 0, 0.3543], ["Co", "2a", 0, 0, 0], ["N", "2d", 0.5, 0, 0.5], ["N", "4i", 0, 0, 0.1566]]}}, "notes_on_the_results": {"notes": ["Through its 7 N, La shares faces with 2 La, edges with 7 La and 4 Co, and corners with 6 La and 1 Co. Through its 4 N, Co shares edges with 8 La, and corners with 2 La and 2 Co (Co–N–Co 180°).", "The formation energy is relative to double hcp La, ferromagnetic fcc Co (lower in r²SCAN than its usual form) and N₂ molecules.", "The LaN in the mixture lies 12 meV per atom below a measured form, which is in space group Fm-3m (COD 1537959).", "The relaxed crystal is itself among the listed phases, one from OQMD.", "Its electrons could fill whole bands, but these overlap the next by at least 1.12 eV."]}, "run_times": {"relaxation_and_ground_state": ["The learned potential PET-OMat, first guess at the structure, which DFT may not use (6 atoms): 9 s on 4 vCPUs (AMD EPYC).", "r²SCAN single point, 8 runs (6 atoms): from 7 s (100 k-points, spin-polarised) to 15 s (512 k-points, spin-polarised, light settings) on 4 vCPUs (AMD EPYC), summing to 98 s.", "r²SCAN single point, 13 runs (spin-polarised): from 8 s (12 atoms, 240 k-points, light settings) to 62 s (24 atoms, 400 k-points) on 16 vCPUs (AMD EPYC), summing to 3.6 min.", "r²SCAN relaxation, 5 runs (spin-polarised): from 9 s (6 atoms, 400 k-points, 5 steps) to 98 s (24 atoms, 400 k-points, 5 steps) on 16 vCPUs (AMD EPYC), summing to 2.8 min.", "r²SCAN single point with band energies (6 atoms, 1,600 k-points, bands at 420 k-points, spin-polarised): 16 s on 16 vCPUs (AMD EPYC).", "Together these used 1.9 vCPU-hours."]}}